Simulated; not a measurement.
{"formula": "C12H18ClNO2", "space_group": "P2_1", "property": "effective masses", "method": {"name": "r²SCAN+rVV10 without spin–orbit coupling or phonons, as the bare bands' conductivity masses, averaged over each edge's carriers at 300 K", "program": "The DFT code and BoltzTraP2 26.3.1"}, "notes": ["A carrier's mass is the harmonic mean over directions.", "The distance to the next band is the least at one k-point, among the states within 0.1 eV of the edge.", "Values are capped at 50 mₑ. A heavier mass is only rough, and the interpolation's noise can make it far too light.", "Coordinates of k are in the reciprocal axes of the conventional cell.", "The remaining notes are on the crystal's structure and ground state.", "In a crystal of molecules, the gap in r²SCAN+rVV10 was typically 35 to 45% narrower than by G₀W₀ in our tests."], "caution": "Some of these results are doubtful; see the notes after them.", "structure": {"cell": {"a": 9.416, "b": 5.472, "c": 12.491, "beta": 104.82}, "sites": [["C", "2a", 0.0222, 0, 0.2498], ["C", "2a", 0.0425, 0.3311, 0.3933], ["C", "2a", 0.1118, 0.0999, 0.3605], ["C", "2a", 0.2538, 0.0322, 0.8606], ["C", "2a", 0.2252, 0.1287, 0.956], ["C", "2a", 0.3437, 0.1572, 0.8064], ["C", "2a", 0.2746, 0.1354, 0.3607], ["C", "2a", 0.2878, 0.3512, -0.0018], ["C", "2a", 0.2587, 0.4644, 0.0995], ["C", "2a", 0.2969, 0.3448, 0.2876], ["C", "2a", 0.4054, 0.3793, 0.8479], ["C", "2a", 0.3783, 0.4746, 0.9438], ["H", "2a", 0.0702, 0.7923, 0.604], ["H", "2a", 0.0098, 0.1356, 0.1839], ["H", "2a", 0.0874, 0.4497, 0.7436], ["H", "2a", 0.0386, 0.477, 0.3327], ["H", "2a", 0.0738, 0.8382, 0.225], ["H", "2a", 0.1019, 0.4017, 0.4742], ["H", "2a", 0.1147, 0.9586, 0.4234], ["H", "2a", 0.2072, 0.8582, 0.8283], ["H", "2a", 0.1562, 0.0299, -0.0011], ["H", "2a", 0.1488, 0.5462, 0.0827], ["H", "2a", 0.3659, 0.0781, 0.7327], ["H", "2a", 0.3157, 0.9666, 0.3331], ["H", "2a", 0.3383, 0.3505, 0.5064], ["H", "2a", 0.3523, 0.0408, 0.526], ["H", "2a", 0.3395, 0.6046, 0.134], ["H", "2a", 0.4747, 0.4789, 0.8058], ["H", "2a", 0.4285, 0.6456, 0.9772], ["H", "2a", 0.4742, 0.1928, 0.4723], ["O", "2a", 0.2632, 0.275, 0.1819], ["O", "2a", 0.3347, 0.5485, 0.3208], ["N", "2a", 0.3643, 0.1853, 0.4748], ["Cl", "2a", 0.3443, 0.6873, 0.5956]], "relaxed_in": "r²SCAN+rVV10", "starting_structure": "a measured one from the Crystallography Open Database"}, "values": {"electron_mass_mₑ": 2.3, "electron_masses_by_direction_mₑ": {"along b": 1.5, "along a": 1.6, "normal to the ab plane": "over 50"}, "electron_density_of_states_mass_mₑ": 2.8, "effective_density_of_conduction_states_at_300_K_per_cm3": 1.2e+20, "conduction_bottom_at": "Γ", "distance_to_the_next_conduction_band_eV": 0.35, "hole_mass_mₑ": 3.3, "hole_masses_by_direction_mₑ": {"along b": 1.1, "at 3° from a": "over 50", "at 3° from the normal to the ab plane": "over 50"}, "hole_density_of_states_mass_mₑ": 8.5, "effective_density_of_valence_states_at_300_K_per_cm3": 6.2e+20, "valence_top_at": "near k = (0.46, 0.46, 0.06)", "distance_to_the_next_valence_band_eV": 0.0}, "ground_state": {"method": "r²SCAN+rVV10", "program": "dft", "energy_above_hull_meV_per_atom": 136, "magnetic_order": "none"}, "notes_on_the_results": {"notes": ["Electrons, whose edge lies at Γ: 1.50 mₑ along b, 1.62 along a and 330 normal to the ab plane, with a harmonic mean of 2.33. Their density-of-states mass, with all bands and valleys, is 2.82 mₑ. At the edge's own wavevector, the next band lies 0.59 eV higher. Among the states within 0.1 eV of the edge, that vertical distance falls to about 0.35 eV.", "Holes, whose edge lies at a point near k = (0.46, 0.46, 0.06): 1.12 mₑ along b, 69 at 3° from a and over 270 at 3° from the normal to the ab plane, with a harmonic mean of 3.29. Their density-of-states mass, with all bands and valleys, is 8.49 mₑ. At the edge's own wavevector, the next band lies 0.04 eV lower. Among the states within 0.1 eV of the edge, that vertical distance falls to zero.", "The remaining notes are on the crystal's structure and ground state.", "The crystal's relaxation moved far from the starting structure.", "Its volume ends 9% smaller than in the measured structure from which it began. The calculation leaves out thermal and zero-point expansion."], "on_the_method": {"known_error": "We have no test on crystals of molecules or on bands as narrow as its holes', whose masses depend strongly on the functional, and whose real carriers often hop as small polarons."}}, "run_times": {"this_property": ["r²SCAN+rVV10 single point with band energies, 7 runs (68 atoms, 18 k-points): from 18 s (bands at 1 k-point) to 2.9 min (bands at 320 k-points) on 16 vCPUs, summing to 11 min.", "BoltzTraP2, band interpolation and Boltzmann transport (68 atoms, 9 bands, 733 irreducible k-points): 27 s on 4 vCPUs (AMD EPYC).", "Together these used 2.9 vCPU-hours."]}}